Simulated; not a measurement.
{"formula": "ScAg2Ga2", "space_group": "R-3m", "property": "orbital make-up of the electronic states", "method": {"name": "r²SCAN, with Löwdin's projections of the states", "program": "our DFT code", "known_error": "In our tests on 61 crystals, our DFT code and VASP agreed within 0.05 eV on a centre and 1 point on a share nine times in ten, but another choice of orbitals often changes a share by 10 to 60% of itself, and typically moves a centre by 0.1 eV, or by 0.3 for an early metal's d and 0.7 for a metal's p."}, "notes": ["Our DFT code projects the states on free atoms' orbitals, made orthogonal by Löwdin's method, and our own script averages over energy, so counts and shares are approximate.", "A shell's centre is the mean energy of the middle 80% of its filled states, over all its element's atoms, and its marks are the means around their 10% and 90% points. Its count includes its share of the bonds, so a formally empty shell has one too.", "Energies are from the Fermi level, and states are counted down to −12 eV, or −17 for Sc 3d, Ga 4s and Ga 4p. A shell may have gaps between its marks, so its centre is a mean and needn't be a level. Weight in a distant band can pull a mark far out, and the centre too.", "Densities of states are of both spins, and are converged to about 5%, except beside narrow peaks and in dips. Those at the Fermi level are averaged over about 0.1 eV, so beside a steep edge they take in its tail.", "The rest of the states lies in shells that aren't named, such as most elements' outer s, or in no orbital, as between the atoms. Most metals' empty p shells aren't projected on, so their neighbours' counts and shares take in part of that weight.", "The d shell of Sc is wide enough to take in part of the neighbours' states, so its weight in the filled states and at the Fermi level can be too high."], "values": {"filled_shells": {"Sc 3d": {"electrons_per_atom": 2.0, "centre_eV": -1.9, "lower_mark_eV": -6.1, "upper_mark_eV": -0.3}, "Ag 4d": {"electrons_per_atom": 9.7, "centre_eV": -5.27, "lower_mark_eV": -6.2, "upper_mark_eV": -4.1}, "Ga 4s": {"electrons_per_atom": 1.3, "centre_eV": -6.38, "lower_mark_eV": -8.9, "upper_mark_eV": -1.9}, "Ga 4p": {"electrons_per_atom": 2.4, "centre_eV": -3.08, "lower_mark_eV": -6.9, "upper_mark_eV": -0.6}}, "states_at_the_fermi_level_per_eV_per_atom": 0.31, "mean_states_per_eV_per_atom_in_ranges_from_the_fermi_level": {"−1.5 to 0 eV": 0.43, "−0.3 to 0 eV": 0.36, "0 to 0.3 eV": 0.32, "0 to 1.5 eV": 0.43}, "shares_at_the_fermi_level_percent": {"Sc 3d": 43, "Ga 4p": 35, "Ag 4d": 6, "Ga 4s": 6, "the rest": 9}, "states_at_the_fermi_level_per_eV_per_atom_of_its_element": {"Sc 3d": 0.66, "Ag 4d": 0.05, "Ga 4s": 0.044, "Ga 4p": 0.27}}, "structure": {"cell": {"a": 4.438, "c": 15.605}, "sites": [["Sc", "3a", 0, 0, 0], ["Ag", "6c", 0, 0, 0.2103], ["Ga", "6c", 0, 0, 0.4122]], "relaxed_in": "r²SCAN", "starting_structure": "a calculated one from the Alexandria database"}, "ground_state": {"method": "r²SCAN", "program": "our DFT code", "energy_above_hull_meV_per_atom": 132, "magnetic_order": "none"}, "notes_on_the_results": {"notes": ["Within 1.5 eV of the Fermi level the density of states, per eV and atom and averaged over about 0.1 eV, is highest (0.71) at +0.60 eV. It stays above half of that from +0.23 to +1.18 eV. Within 1.5 eV of the Fermi level it is lowest (0.29) at +0.05 eV."]}, "run_times": {"this_property": ["Our DFT code, r²SCAN single point with density of states (5 atoms, 10×10×10 k-mesh, 18×18×18 k-mesh for the density of states): 18 s on 16 vCPUs (Intel Xeon)."]}}